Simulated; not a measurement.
{"formula": "C14H11ClN2OS", "space_group": "P-1", "property": "effective masses", "method": {"name": "r²SCAN+rVV10 without spin–orbit coupling or phonons, as the bare bands' conductivity masses, averaged over each edge's carriers at 300 K", "program": "The DFT code and BoltzTraP2 26.3.1"}, "notes": ["A carrier's mass is the harmonic mean over directions.", "The distance to the next band is the least at one k-point, among the states within 0.1 eV of the edge.", "A density-of-states mass gives the effective density of states at 300 K, and can lie under the conductivity mass where a band isn't parabolic.", "Values are capped at 50 mₑ. A heavier mass is only rough, and the interpolation's noise can make it far too light.", "Coordinates of k are in the reciprocal axes of the conventional cell.", "The remaining notes are on the crystal's structure and ground state.", "In a crystal of molecules, the gap in r²SCAN+rVV10 was typically 35 to 45% narrower than by G₀W₀ in our tests."], "structure": {"cell": {"a": 3.844, "b": 12.253, "c": 14.765, "alpha": 65.58, "beta": 90.42, "gamma": 82.92}, "sites": [["C", "2i", -0.0024, 0.1392, 0.266], ["C", "2i", 0.0093, 0.1189, 0.1796], ["C", "2i", 0.1079, 0.9471, 0.6469], ["C", "2i", 0.0943, 0.9878, 0.8183], ["C", "2i", 0.2021, 0.0531, 0.6458], ["C", "2i", 0.1998, 0.0738, 0.7314], ["C", "2i", 0.2392, 0.304, 0.0582], ["C", "2i", 0.2521, 0.6175, 0.3537], ["C", "2i", 0.345, 0.6845, 0.258], ["C", "2i", 0.3472, 0.4923, 0.3979], ["C", "2i", 0.3641, 0.297, 0.8949], ["C", "2i", 0.3663, 0.4983, 0.749], ["C", "2i", 0.4598, 0.565, 0.6531], ["C", "2i", 0.4667, 0.3733, 0.7942], ["H", "2i", 0.0746, 0.2212, 0.2654], ["H", "2i", 0.1157, 0.931, 0.5801], ["H", "2i", 0.0924, 1.0042, 0.8852], ["H", "2i", 0.1044, 0.6627, 0.3938], ["H", "2i", 0.1414, 0.1629, 0.0347], ["H", "2i", 0.2061, 0.5435, 0.7868], ["H", "2i", 0.2688, 0.7815, 0.2216], ["H", "2i", 0.2732, 0.4396, 0.4726], ["H", "2i", 0.279, 0.1558, 0.7307], ["H", "2i", 0.3768, 0.662, 0.6181], ["H", "2i", 0.4136, 0.4348, 0.9384], ["O", "2i", 0.3116, 0.1915, 0.9184], ["N", "2i", 0.1201, 0.1967, 0.0879], ["N", "2i", 0.3344, 0.3515, 0.9598], ["S", "2i", 0.287, 0.3836, 0.1244], ["Cl", "2i", 0.3219, 0.1629, 0.5353]], "relaxed_in": "r²SCAN+rVV10", "starting_structure": "a measured one from the Crystallography Open Database"}, "values": {"electron_mass_mₑ": 5.7, "electron_masses_by_direction_mₑ": {"at 4° from c": 2.3, "at 19° from [110]": 11, "at 17° from the normal to the bc plane": "over 50"}, "electron_density_of_states_mass_mₑ": 9.2, "effective_density_of_conduction_states_at_300_K_per_cm3": 7e+20, "conduction_bottom_at": "zone-boundary point k = (0.5, 0.5, 0.5)", "distance_to_the_next_conduction_band_eV": 0.02, "hole_mass_mₑ": 9.2, "hole_masses_by_direction_mₑ": {"along a": 3.1, "at 9° from [01−1]": "over 50", "at 6° from [011]": "over 50"}, "hole_density_of_states_mass_mₑ": 6.7, "effective_density_of_valence_states_at_300_K_per_cm3": 4.4e+20, "valence_top_at": "Γ", "distance_to_the_next_valence_band_eV": 0.07}, "ground_state": {"method": "r²SCAN+rVV10", "program": "dft", "energy_above_hull_meV_per_atom": 236, "magnetic_order": "none"}, "notes_on_the_results": {"notes": ["The conduction band comes within 0.02 eV of its bottom at the zone-boundary point k = (0, 0, 0.5) too.", "Electrons, whose edge lies at the zone-boundary point k = (0.5, 0.5, 0.5): 2.34 mₑ at 4° from c, 11.1 at 19° from [110] and 84 at 17° from the normal to the bc plane, with a harmonic mean of 5.67. Their band comes within 0.02 eV of that edge at the zone-boundary point k = (0, 0, 0.5), where the gap counts as direct. Their density-of-states mass, with all bands and valleys, is 9.21 mₑ. At the edge's own wavevector, the next band lies 0.21 eV higher. Among the states within 0.1 eV of the edge, that vertical distance falls to about 0.02 eV.", "The valence band comes within 0.02 eV of its top at the zone-boundary point k = (0, 0, 0.5) too.", "Holes, whose edge lies at Γ: 3.09 mₑ along a, 830 at 9° from [01−1] and 1600 at 6° from [011], with a harmonic mean of 9.22. Their band comes within 0.02 eV of that edge at the zone-boundary point k = (0, 0, 0.5), where the gap counts as direct. Their density-of-states mass, with all bands and valleys, is 6.73 mₑ. At the edge's own wavevector, the next band lies 0.08 eV lower. Among the states within 0.1 eV of the edge, that vertical distance falls to about 0.07 eV."], "on_the_method": {"known_error": "We have no test on crystals of molecules or on bands as narrow as its electrons' and holes', whose masses depend strongly on the functional, and whose real carriers often hop as small polarons."}}, "run_times": {"this_property": ["r²SCAN+rVV10 single point with band energies, 6 runs (60 atoms, 20 k-points): from 6 s (bands at 1 k-point) to 1.9 min (bands at 320 k-points) on 16 vCPUs, summing to 5.5 min.", "BoltzTraP2, band interpolation and Boltzmann transport (60 atoms, 5 bands, 451 irreducible k-points): 5 s on 4 vCPUs (Intel Xeon).", "Together these used 88 vCPU-minutes."]}}